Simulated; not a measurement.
{"formula": "Ac2TeSF2", "space_group": "P-3m1", "property": "relaxed structure and formation energy", "method": {"name": "r²SCAN", "program": "dft", "known_error": "On oxides and halides in our tests, it missed measured formation enthalpies by 0.07 eV per atom and volumes by 1% on average."}, "notes": ["A learned potential took the relaxation's first steps, and DFT finished it. No distortion of lower symmetry was looked for, except any that an order of spins or orbitals brings, so the crystal may be unstable against one.", "The values with spin–orbit coupling rest on a further run, with no atom moved. All the others leave it out.", "The hull is built from a list of measured and predicted phases of these elements, in the same method. Most of those were relaxed by a learned potential and then loosely by DFT, which in a few left the potential's cell as it was.", "The formation energy is relative to fcc Ac, trigonal Te, orthorhombic S₈ and F₂ molecules.", "Our list of phases has no other structure of this formula, so none was compared.", "Actinium has no stable isotope, so this crystal is radioactive.", "The gap in r²SCAN is typically 20 to 30% too narrow, by our tests.", "With spin–orbit coupling a gap in r²SCAN is usually too narrow, so it needn't be nearer the real one than the gap without."], "values": {"formation_energy_eV_per_atom": -3.321, "energy_above_hull_meV_per_atom": 8, "cohesive_energy_eV_per_atom": 5.66, "band_gap_eV": 1.98, "gap_is_direct": true, "least_direct_gap_eV": 1.98, "density_g_per_cm3": 7.53, "volume_Å3_per_atom": 23.96, "magnetic_order": "none", "formation_energy_with_spin_orbit_eV_per_atom": -3.312, "band_gap_with_spin_orbit_eV": 1.7, "least_direct_gap_with_spin_orbit_eV": 1.7, "dimensions_of_bonding": 3, "is_polar": false, "nearest_neighbours_Å": {"Ac–F": 2.54, "S–F": 3.18, "Ac–Te": 3.46}, "neighbours": {"Ac": "3 F at 2.54 Å, 3 S at 3.20 Å and 3 Te at 3.46 Å", "Te": "6 Ac at 3.46 Å", "S": "6 F at 3.18 Å and 6 Ac at 3.20 Å", "F": "3 Ac at 2.54 Å"}, "lowest_mixture_of_other_formulas": [{"formula": "AcSF", "space_group": "P4/nmm", "share_of_atoms": 0.5, "formation_energy_eV_per_atom": -3.513, "structure_is_by_analogy": true}, {"formula": "AcTeF", "space_group": "P-6m2", "share_of_atoms": 0.5, "formation_energy_eV_per_atom": -3.146, "structure_is_from": "OQMD"}], "energy_above_that_mixture_meV_per_atom": 8}, "structure": {"cell": {"a": 4.397, "c": 8.586}, "sites": [["Ac", "2d", "1/3", "2/3", 0.2734], ["Te", "1a", 0, 0, 0], ["S", "1b", 0, 0, 0.5], ["F", "2d", "1/3", "2/3", 0.7225]], "relaxed_in": "r²SCAN", "before_relaxation": {"source": "a calculated one from the Alexandria database", "space_group": "P-3m1", "cell": {"a": 4.407, "c": 8.584}, "sites": [["Ac", "2d", "1/3", "2/3", 0.2736], ["Te", "1a", 0, 0, 0], ["S", "1b", 0, 0, 0.5], ["F", "2d", "1/3", "2/3", 0.7229]]}}, "notes_on_the_results": {"notes": ["Through its 3 Te, 3 S and 3 F, Ac shares faces with 6 Ac, edges with 6 Ac, and corners with 6 Ac.", "The relaxed crystal is itself among the listed phases, one from Alexandria.", "No moments survive from a start with parallel spins.", "The band gap is direct, at Γ."]}, "run_times": {"relaxation_and_ground_state": ["The learned potential PET-MAD, first guess at the structure, which DFT may not use (6 atoms): 18 s on 4 vCPUs (AMD EPYC).", "r²SCAN single point, 3 runs (6 atoms): from 4 s (75 k-points) to 9 s (375 k-points) on 4 vCPUs (AMD EPYC), summing to 20 s.", "r²SCAN relaxation (6 atoms, 81 k-points, 6 steps): 18 s on 4 vCPUs (AMD EPYC).", "r²SCAN single point with band energies, 2 runs (6 atoms, 81 k-points): 3 s (bands at 7 k-points) and 6 s (bands at 68 k-points) on 4 vCPUs (AMD EPYC).", "r²SCAN+SOC single point with band energies (6 atoms, 75 k-points, bands at 7 k-points): 19 s on 4 vCPUs (AMD EPYC).", "r²SCAN+SOC single point with band energies (6 atoms, 75 k-points, with a search for the band edges over many further k-points): 27 s on 16 vCPUs (Intel Xeon).", "Together these used 13 vCPU-minutes."]}}